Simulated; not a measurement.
{"film": "amorphous InGaZnO₄", "defect": "one H in an oxygen vacancy", "method": "Plane-wave PAW DFT in VASP 6.6.1, with the potentials In_d, Ga_d_GW, Zn, O and H, at 450 eV, in a periodic amorphous cell of about 72 metal atoms, made self-consistent at the one k-point (¼, ¼, ¼). Each run begins with a rough one in PBEsol, which in a charged cell gives a BRMIX warning, as it starts from neutral atoms. Every run is a single point at a structure that r²SCAN relaxed in our DFT code, in a cell that a learned potential had quenched. A defect's structure is a minimum from a search about one site. It needn't be the lowest there, nor its charge the stable one. The cell has one defect for about 100 O, and a uniform background cancels any charge. Its O are matched to the perfect film's by the least movement, which also names any vacant site, and a distance from the defect is from the nearest of that site and its H. r²SCAN and LAK are meta-GGAs, and HSE06 is a screened hybrid. A shift is a core electron's binding energy, as XPS sees it, less its element's mean in the perfect cell. An initial-state shift has no hole, and is that of the depth of r²SCAN's 1s level, for the metals too. A shift with the hole comes from the cost in total energy of taking an electron from one atom's O 1s, In 3d, Ga 2p or Zn 2p shell and out of the cell, while the valence electrons relax, without spin, and the atoms and the other core electrons are held. That cost less the 1s level's depth is set against its mean over eight O, or two atoms of that metal, drawn at random from the perfect cell, and the difference is added to the initial-state shift. A defect's cell is aligned with the perfect one on the levels of the half of the atoms that lie furthest from the defect. The atoms described are any hydroxyl's O, the nearest metal to any H on metal and, where electrons are trapped, the nearby metal or pair of metals whose spheres gain most s electrons in r²SCAN. Beside an H, those must also match the metals that hold the electrons in our DFT code. If that leaves no O or no metal, the most changed one is added, which is that within 4 Å whose 1s level the defect moves most, up or down. In, Ga and Zn count as bonded to O within 2.65, 2.35 and 2.5 Å, and to H within 2.45, 2.2 and 2.25, and H to O within 1.3.", "film's_making": "The film is modelled by 8 cubic, periodic and stoichiometric cells of 168 atoms, with no surface and no hydrogen of their own. A learned potential cooled each from a melt, at 10 K/ps from 1,900 to 700 K, at no pressure. r²SCAN relaxed the cells to zero pressure, though a cube keeps a shear stress of about 1 GPa, and aged them: it put a vacancy (neutral, and +2) or a proton at each O, or a hydride beside each metal atom, relaxed, undid that and relaxed again, and kept any form that was over 0.04 eV lower with no O–O or metal–metal bond. A wider search can still find lower ones. A sputtered or ALD film isn't made so, and its structure may differ.", "known_errors": "An initial-state shift can have the wrong sign beside a defect: in our first 450 or so defects, r²SCAN's hole added 0.4 to 1.0 eV at a hydroxyl, and took 0.3 to 1.0 eV from a metal with trapped electrons, 0.2 ± 0.1 from a hydride's metal and 0.1 ± 0.2 from an O beside a vacancy. Beside a charged defect that was alone, with no free carriers, the shifts would be roughly 0.2 eV higher for each positive charge and lower for each negative one, which can be 100% of them, and that isn't added. The few drawn atoms leave the zero of the shifts with a hole unsure by about 0.04 eV, or 8% of a shift of 0.5 eV. In five defects' cells, a cutoff of 600 eV or four k-points moved r²SCAN's shifts by at most 0.01 eV, or 2% of their mean size. Between gases, such shifts were within about 5% of those of PySCF with all electrons, though each metal had only two or three gases. No larger cell was tried, and no second code has repeated a film.", "lab_check": "Against hydroxyls' measured O 1s shifts in eight crystalline hydroxides and oxyhydroxides, r²SCAN's were 14% (0.16 eV) off on average, mostly too small, which passes our bar of 25%. LAK's and HSE06's were 12% off. In amorphous InGaZnO₄, ZnGa₂O₄ and ZnAl₂O₄, seven separations of O 1s from a metal's line, less the same in that metal's own oxide, were 92% (0.23 eV) off in r²SCAN, which misses that bar, though the sources themselves scatter by 0.1 to 0.3 eV. The shifts of metal–metal bonds in GaSe and InSe had the right sign and were 33% too small, but are too few for a test. No shift at a vacancy or a hydride was checked.", "series": "XPS shifts: single H atoms in oxygen vacancies in amorphous InGaZnO₄", "cell": {"name": "cell 7, site 117", "atoms_with_no_defect": "In24 Ga24 Zn24 O96", "side_Å": 12.85, "film's_density_g/cm³": 5.84}, "charge": "−1", "hydrogen_is": "H on metal", "metals_about_the_vacant_site_in_the_perfect_film": "InGaZn", "atoms_within_4_Å_of_the_defect_or_described_below,_by_their_numbers_in_this_cell,_xyz_in_Å": "the vacant site: 0.78 2.07 -0.25; H 167: 0.00 0.00 0.00; In 2: 0.10 3.41 -0.74; Zn 69: 0.34 -0.29 -1.55; Ga 42: 0.67 2.06 1.46; Ga 44: 0.26 -1.27 1.39; O 79: 1.01 0.38 2.31; Zn 68: 3.10 1.77 -1.25; O 134: -1.04 -2.32 0.25; O 117: 1.86 -1.94 0.60; O 109: -1.46 -0.72 2.25; O 154: 2.28 0.04 -1.85; O 133: 0.26 3.48 -2.82; O 89: -0.86 0.60 -2.79; O 88: 1.92 3.05 2.39; O 103: -0.98 2.64 2.23; O 96: -2.14 3.14 -0.67; O 82: 3.84 2.83 0.09; In 8: -2.84 -1.35 0.62; O 160: 0.29 -2.04 -2.52; O 126: -3.22 0.64 0.01; Ga 46: 2.79 -1.49 -0.90; O 87: -0.47 5.14 0.44; In 6: -2.60 1.36 -1.83; O 155: 2.90 2.44 -3.04; Ga 37: 3.49 3.63 1.66; Zn 64: 0.05 1.92 -3.98; O 107: 0.42 -2.73 2.73; In 12: -1.79 1.00 3.32; In 22: -0.94 -3.52 -1.47", "about_this_form": ["Its H is bonded as at charge +1, and metals nearby trap the two further electrons. Except in Ga-rich films with no In, such forms nearly always lie over their site's form at +1 in HSE06, even with the Fermi level at the conduction edge."], "atoms": [{"line": "O 1s of atom 134", "is": "the most changed O within 4 Å", "neighbours_(and_how_many_O_each_metal_has)": "Ga at 2.02 Å (5 O), In at 2.08 Å (5 O), In at 2.10 Å (5 O), Zn at 2.40 Å (5 O)", "from_the_defect_Å": 2.55, "in_the_perfect_film": "Ga at 2.04 Å (5 O), Zn at 2.09 Å (4 O), In at 2.19 Å (5 O), In at 2.25 Å (6 O)", "moved_from_there_Å": 0.9, "initial-state_shift_in_r²SCAN_eV": -0.24, "of_which_the_change_from_the_perfect_film_eV": -1.04, "shift_with_the_hole_eV": {"r²SCAN": -0.5, "LAK": -0.52, "HSE06": -0.49}}, {"line": "Zn 2p of atom 69", "is": "the nearest metal to an H on metal", "neighbours": "O at 1.94, 2.00 and 2.00 Å; H at 1.61 Å; nearest metal Ga at 2.81 Å", "from_the_defect_Å": 1.61, "in_the_perfect_film": "O at 1.93, 1.93, 2.03 and 2.09 Å; nearest metal Ga at 2.88 Å", "moved_from_there_Å": 0.16, "initial-state_shift_in_r²SCAN_eV": 0.67, "of_which_the_change_from_the_perfect_film_eV": 0.23, "shift_with_the_hole_eV": {"r²SCAN": 0.26, "LAK": 0.24, "HSE06": 0.26}}, {"line": "In 3d of atom 2", "is": "a metal with a share of the trapped electrons", "neighbours": "O at 2.08, 2.17 and 2.26 Å; nearest metal Ga at 2.64 Å", "from_the_defect_Å": 1.57, "in_the_perfect_film": "O at 2.04, 2.11, 2.11, 2.19 and 2.60 Å; nearest metal Ga at 2.95 Å", "moved_from_there_Å": 0.55, "s_electrons_gained_in_r²SCAN": 0.14, "initial-state_shift_in_r²SCAN_eV": 0.43, "of_which_the_change_from_the_perfect_film_eV": 0.04, "shift_with_the_hole_eV": {"r²SCAN": -0.06, "LAK": -0.04, "HSE06": -0.09}}, {"line": "Ga 2p of atom 42", "is": "a metal with a share of the trapped electrons", "neighbours": "O at 1.84, 1.91 and 1.91 Å; nearest metal In at 2.64 Å", "from_the_defect_Å": 1.71, "in_the_perfect_film": "O at 1.81, 1.82, 1.86 and 1.88 Å; nearest metal Ga at 3.15 Å", "moved_from_there_Å": 0.13, "s_electrons_gained_in_r²SCAN": 0.07, "initial-state_shift_in_r²SCAN_eV": 0.35, "of_which_the_change_from_the_perfect_film_eV": 0.27, "shift_with_the_hole_eV": {"r²SCAN": -0.14, "LAK": -0.16, "HSE06": -0.14}}], "other_atoms_within_4_Å": {"columns": "the atom (and its neighbours), its distance from the defect in Å, its initial-state shift in r²SCAN, and the change in that from the perfect film, in eV", "rows": ["Ga 44 (5 O and 1 H, was 5 O) 1.90 0.17 -0.31", "O 79 (Ga3) 2.55 0.40 -0.34", "Zn 68 (4 O) 2.55 0.31 0.52", "O 117 (InGa2) 2.75 -0.10 -0.13", "O 109 (In2GaZn) 2.77 0.07 -0.31", "O 154 (GaZn3) 2.94 0.49 0.22", "O 133 (InZn2) 2.97 -0.35 -0.04", "O 89 (In2Zn2) 2.98 0.43 -0.01", "O 88 (Ga2Zn) 3.03 -0.09 -0.08", "O 103 (In2Ga) 3.09 0.20 -0.22", "O 96 (In3Zn) 3.13 0.28 0.01", "O 82 (GaZn2) 3.17 -0.35 0.10", "In 8 (5 O) 3.20 -0.08 -0.48", "O 160 (In2GaZn) 3.26 0.12 -0.13", "O 126 (In3) 3.28 -0.20 -0.16", "Ga 46 (4 O) 3.29 -0.16 0.10", "O 87 (In2Ga) 3.38 -0.05 -0.31", "In 6 (5 O) 3.46 -0.07 -0.03", "O 155 (InZn3) 3.52 -0.54 -0.08", "Ga 37 (4 O) 3.67 -0.46 0.01", "Zn 64 (4 O) 3.80 0.07 0.06", "O 107 (In2GaZn) 3.88 -0.10 -0.32", "In 12 (5 O) 3.89 0.23 -0.16", "In 22 (5 O, was 6 O) 3.93 -0.09 -0.52"]}, "initial-state_shifts_in_r²SCAN_of_the_cell's_95_O": {"mean_change_from_the_perfect_film_of_the_16_within_4_Å_eV": -0.18, "greatest_eV": {"here": 0.73, "at_the_same_sites_in_the_perfect_film": 0.81}, "number_over_+0.8_eV": {"here": 0, "at_the_same_sites_in_the_perfect_film": 1}}, "rough_addition_to_the_shifts_beside_the_defect_if_it_were_alone,_with_no_background_or_free_carriers,_as_a_point_charge_in_the_film's_calculated_static_permittivity_eV": -0.2, "mean_seconds_for_one_hole_on_16_vCPUs,_with_the_last_two_starting_from_r²SCAN's_orbitals": {"the start in PBEsol": 202, "r²SCAN": 389, "LAK": 474, "HSE06": 2505}, "run_times": ["r²SCAN ground state, with core levels and field gradients, in VASP, 2 runs (168 atoms): 541 to 803 s each on 16 vCPUs (AMD EPYC, Intel Xeon).", "single points with a core hole in r²SCAN, then LAK, then HSE06, in VASP, 4 runs (168 atoms): 2,935 to 4,313 s each on 16 vCPUs (AMD EPYC, Intel Xeon).", "LAK ground state, with core levels and field gradients, in VASP (168 atoms): 887 s on 16 vCPUs (AMD EPYC).", "HSE06 ground state, with core levels and field gradients, in VASP (168 atoms): 3,062 s on 16 vCPUs (AMD EPYC)."]}